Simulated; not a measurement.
{"series": "A free film of a compound in the phase rutile (P4₂/mnm) with (101) faces, 6 layers of cations thick, at -2% biaxial strain, bare", "what_changes": "the compound", "about": "These values are gathered from the members' own records, and the series may have further members that aren't given here. A pair of members is compared in the methods that have both. The methods disagree on it if two put it in opposite orders, each by more than any stated margin, and it's otherwise too close to tell if one is within that margin. Signs are counted likewise. A percentage is null where the mean size is within the margin. Agreement between methods doesn't show that they're right.", "quantities": [{"quantity": "the mean surface energy of its two faces, in J/m²", "methods_and_checks": ["Single points, in VASP unless another code is named, on r²SCAN+rVV10 structures that the learned potential PET-MAD searched, at 0 K with static nuclei. One-shot HSE06 is HSE06's energy and levels on r²SCAN+rVV10's orbitals, without self-consistency. r²SCAN+rVV10's bare surface energies, as means over Wulff shapes, against 17 measured on oxides, nearly all by calorimetry on powders: 28% off on average (our mark is 25%), and 7 are too large in size; the changes between them are 79% off (mark 50%), and 37 of 49 go the right way. This missed our marks. The measurements disagree too: monoclinic ZrO2 has 3.45 J/m² by its heat of solution (Radha et al., 2009), and 1.93 by that of adsorbing water (Drazin and Castro, 2015). r²SCAN+rVV10's shifts of the outer atoms, against 18 from diffraction on TiO2, Al2O3, MgO and ZnO: 64% off on average (our mark is 40%), and 12 are too large in size; 16 of 18 have the right sign. This missed our marks. A search with twice the effort, from another seed, found a lower form, by over 0.02 J/m², in 0 of 40 bare films that keep their phase. The largest gain was 0.00 J/m², or 0% of their mean surface energy. The records give the forms so found, but a film with no such start may have missed as much."], "members": [{"member": "TiO2", "r²SCAN+rVV10": 1.495, "r²SCAN": 1.264, "PBEsol": 1.147, "LDA": 1.395, "one-shot HSE06": 1.137, "HSE06": 1.147}, {"member": "SnO2", "r²SCAN+rVV10": 1.878, "r²SCAN": 1.662, "PBEsol": 1.492, "LDA": 1.747, "one-shot HSE06": 1.583}, {"member": "GeO2", "r²SCAN+rVV10": 1.992, "r²SCAN": 1.72, "PBEsol": 1.545, "LDA": 1.879, "one-shot HSE06": 1.602}], "agreement": {"margin": 0.02, "all methods": {"on_each_member's_sign": {"agree": 3, "disagree": 0}, "on_each_pair's_order": {"agree": 2, "disagree": 0, "too_close_to_tell": 1}}, "r²SCAN against r²SCAN+rVV10": {"on_each_member's_sign": {"agree": 3, "disagree": 0}, "on_each_pair's_order": {"agree": 3, "disagree": 0}, "mean_difference": -0.24, "mean_absolute_difference_as_percent_of_the_mean_size": 13.4, "mean_absolute_difference_in_changes_between_members_as_percent_of_their_mean_size": 11.3}, "PBEsol against r²SCAN+rVV10": {"on_each_member's_sign": {"agree": 3, "disagree": 0}, "on_each_pair's_order": {"agree": 3, "disagree": 0}, "mean_difference": -0.394, "mean_absolute_difference_as_percent_of_the_mean_size": 22.0, "mean_absolute_difference_in_changes_between_members_as_percent_of_their_mean_size": 19.9}, "LDA against r²SCAN+rVV10": {"on_each_member's_sign": {"agree": 3, "disagree": 0}, "on_each_pair's_order": {"agree": 3, "disagree": 0}, "mean_difference": -0.115, "mean_absolute_difference_as_percent_of_the_mean_size": 6.4, "mean_absolute_difference_in_changes_between_members_as_percent_of_their_mean_size": 6.2}, "one-shot HSE06 against r²SCAN+rVV10": {"on_each_member's_sign": {"agree": 3, "disagree": 0}, "on_each_pair's_order": {"agree": 2, "disagree": 0, "too_close_to_tell": 1}, "mean_difference": -0.348, "mean_absolute_difference_as_percent_of_the_mean_size": 19.4, "mean_absolute_difference_in_changes_between_members_as_percent_of_their_mean_size": 19.1}}}, {"quantity": "the film's energy over the compound's usual crystal, in meV per cation", "methods_and_checks": ["Single points, in VASP unless another code is named, on r²SCAN+rVV10 structures that the learned potential PET-MAD searched, at 0 K with static nuclei. One-shot HSE06 is HSE06's energy and levels on r²SCAN+rVV10's orbitals, without self-consistency. r²SCAN+rVV10's bare surface energies, as means over Wulff shapes, against 17 measured on oxides, nearly all by calorimetry on powders: 28% off on average (our mark is 25%), and 7 are too large in size; the changes between them are 79% off (mark 50%), and 37 of 49 go the right way. This missed our marks. The measurements disagree too: monoclinic ZrO2 has 3.45 J/m² by its heat of solution (Radha et al., 2009), and 1.93 by that of adsorbing water (Drazin and Castro, 2015). r²SCAN+rVV10's shifts of the outer atoms, against 18 from diffraction on TiO2, Al2O3, MgO and ZnO: 64% off on average (our mark is 40%), and 12 are too large in size; 16 of 18 have the right sign. This missed our marks. A search with twice the effort, from another seed, found a lower form, by over 0.02 J/m², in 0 of 40 bare films that keep their phase. The largest gain was 0.00 J/m², or 0% of their mean surface energy. The records give the forms so found, but a film with no such start may have missed as much."], "members": [{"member": "TiO2", "r²SCAN+rVV10": 405.2, "r²SCAN": 354.9, "PBEsol": 318.7, "LDA": 354.9, "one-shot HSE06": 311.4, "HSE06": 314.4}, {"member": "SnO2", "r²SCAN+rVV10": 541.5, "r²SCAN": 490.8, "PBEsol": 446.0, "LDA": 490.4, "one-shot HSE06": 461.5}, {"member": "GeO2", "r²SCAN+rVV10": 494.6, "r²SCAN": 440.3, "PBEsol": 402.4, "LDA": 451.6, "one-shot HSE06": 403.2}], "agreement": {"margin": 3.0, "all methods": {"on_each_member's_sign": {"agree": 3, "disagree": 0}, "on_each_pair's_order": {"agree": 3, "disagree": 0}}, "r²SCAN against r²SCAN+rVV10": {"on_each_member's_sign": {"agree": 3, "disagree": 0}, "on_each_pair's_order": {"agree": 3, "disagree": 0}, "mean_difference": -51.8, "mean_absolute_difference_as_percent_of_the_mean_size": 10.8, "mean_absolute_difference_in_changes_between_members_as_percent_of_their_mean_size": 2.9}, "PBEsol against r²SCAN+rVV10": {"on_each_member's_sign": {"agree": 3, "disagree": 0}, "on_each_pair's_order": {"agree": 3, "disagree": 0}, "mean_difference": -91.4, "mean_absolute_difference_as_percent_of_the_mean_size": 19.0, "mean_absolute_difference_in_changes_between_members_as_percent_of_their_mean_size": 6.6}, "LDA against r²SCAN+rVV10": {"on_each_member's_sign": {"agree": 3, "disagree": 0}, "on_each_pair's_order": {"agree": 3, "disagree": 0}, "mean_difference": -48.1, "mean_absolute_difference_as_percent_of_the_mean_size": 10.0, "mean_absolute_difference_in_changes_between_members_as_percent_of_their_mean_size": 5.9}, "one-shot HSE06 against r²SCAN+rVV10": {"on_each_member's_sign": {"agree": 3, "disagree": 0}, "on_each_pair's_order": {"agree": 3, "disagree": 0}, "mean_difference": -88.4, "mean_absolute_difference_as_percent_of_the_mean_size": 18.4, "mean_absolute_difference_in_changes_between_members_as_percent_of_their_mean_size": 10.1}}}, {"quantity": "the film's gap, in eV", "methods_and_checks": ["Single points, in VASP unless another code is named, on r²SCAN+rVV10 structures that the learned potential PET-MAD searched, at 0 K with static nuclei. One-shot HSE06 is HSE06's energy and levels on r²SCAN+rVV10's orbitals, without self-consistency. The crystals' ionisation energies in HSE06, one-shot or self-consistent, against 9 from photoemission on oxides and GaN: 7% off on average (our mark is 10%), and 3 are too large in size; the changes between them are 71% off (mark 50%), and 24 of 27 go the right way. This missed our marks. A search with twice the effort, from another seed, found a lower form, by over 0.02 J/m², in 0 of 40 bare films that keep their phase. The largest gain was 0.00 J/m², or 0% of their mean surface energy. The records give the forms so found, but a film with no such start may have missed as much. One-shot gaps are wider than self-consistent ones by 10% in TiO2, 32% in CeO2, and within 5% of them in our other compounds that had both."], "members": [{"member": "TiO2", "r²SCAN+rVV10": 2.44, "one-shot HSE06": 4.06, "HSE06": 3.64}, {"member": "SnO2", "r²SCAN+rVV10": 1.61, "one-shot HSE06": 2.66}, {"member": "GeO2", "r²SCAN+rVV10": 2.08, "one-shot HSE06": 3.28}], "agreement": {"margin": 0.05, "all methods": {"on_each_member's_sign": {"agree": 3, "disagree": 0}, "on_each_pair's_order": {"agree": 3, "disagree": 0}}, "one-shot HSE06 against r²SCAN+rVV10": {"on_each_member's_sign": {"agree": 3, "disagree": 0}, "on_each_pair's_order": {"agree": 3, "disagree": 0}, "mean_difference": 1.29, "mean_absolute_difference_as_percent_of_the_mean_size": 63.1, "mean_absolute_difference_in_changes_between_members_as_percent_of_their_mean_size": 68.7}}}, {"quantity": "the crystal's ionisation energy through the film's faces, as their mean, in eV", "methods_and_checks": ["Single points, in VASP unless another code is named, on r²SCAN+rVV10 structures that the learned potential PET-MAD searched, at 0 K with static nuclei. One-shot HSE06 is HSE06's energy and levels on r²SCAN+rVV10's orbitals, without self-consistency. The crystals' ionisation energies in HSE06, one-shot or self-consistent, against 9 from photoemission on oxides and GaN: 7% off on average (our mark is 10%), and 3 are too large in size; the changes between them are 71% off (mark 50%), and 24 of 27 go the right way. This missed our marks. A search with twice the effort, from another seed, found a lower form, by over 0.02 J/m², in 0 of 40 bare films that keep their phase. The largest gain was 0.00 J/m², or 0% of their mean surface energy. The records give the forms so found, but a film with no such start may have missed as much. One-shot gaps are wider than self-consistent ones by 10% in TiO2, 32% in CeO2, and within 5% of them in our other compounds that had both."], "members": [{"member": "TiO2", "r²SCAN+rVV10": 6.96, "one-shot HSE06": 7.66, "HSE06": 7.68}, {"member": "SnO2", "r²SCAN+rVV10": 7.89, "one-shot HSE06": 8.76}, {"member": "GeO2", "r²SCAN+rVV10": 8.06, "one-shot HSE06": 8.96}], "agreement": {"margin": 0.05, "all methods": {"on_each_member's_sign": {"agree": 3, "disagree": 0}, "on_each_pair's_order": {"agree": 3, "disagree": 0}}, "one-shot HSE06 against r²SCAN+rVV10": {"on_each_member's_sign": {"agree": 3, "disagree": 0}, "on_each_pair's_order": {"agree": 3, "disagree": 0}, "mean_difference": 0.823, "mean_absolute_difference_as_percent_of_the_mean_size": 10.8, "mean_absolute_difference_in_changes_between_members_as_percent_of_their_mean_size": 18.2}}}, {"quantity": "the mean surface stress, in N/m", "methods_and_checks": ["Single points, in VASP unless another code is named, on r²SCAN+rVV10 structures that the learned potential PET-MAD searched, at 0 K with static nuclei. One-shot HSE06 is HSE06's energy and levels on r²SCAN+rVV10's orbitals, without self-consistency. It hasn't been checked against measurements. A search with twice the effort, from another seed, found a lower form, by over 0.02 J/m², in 0 of 40 bare films that keep their phase. The largest gain was 0.00 J/m², or 0% of their mean surface energy. The records give the forms so found, but a film with no such start may have missed as much."], "members": [{"member": "TiO2", "r²SCAN+rVV10": 1.05}, {"member": "SnO2", "r²SCAN+rVV10": 3.53}, {"member": "GeO2", "r²SCAN+rVV10": 4.43}]}]}